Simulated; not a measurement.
{"formula": "Ag3GeS4", "space_group": "I-42m", "property": "optical response and colour of a metal", "method": {"name": "r²SCAN", "program": "dft", "known_error": "In our tests on 21 metals, its reflectance near 633 nm missed the measured one by 4 percentage points in the median, but by 19 to 28 in copper, TiN and AuAl₂, and in an earlier test by 38 in VN."}, "notes": ["The spectrum is that of independent particles, without local fields or spin–orbit coupling. The free electrons' damping isn't calculated, but taken as 0.1 eV. The transitions between bands are smeared by 0.1 eV, and their lifetimes, which would smooth peaks and dips, are left out.", "A reflectance is a flat surface's at normal incidence, and the colour is that of its mirror reflection in daylight. They and ε are means over polarisations. The film is free-standing and has that mean ε, and the sunlight is AM1.5G. The sphere is far smaller than the wavelength, and a value for a range is a mean over photon energy. The dip is the lowest clear local minimum from 390 to 750 nm, and its place is only rough.", "r²SCAN puts the filled d bands of Ag too high, so any transitions from them begin too low, in a true metal by some tenths of an eV.", "The lowest plasmon is taken as the first energy at which ε₁ rises through zero with an ε₂ under 2, or under 5 if that zero is sharp. The strongest peak of energy loss can lie far higher."], "structure": {"cell": {"a": 5.663, "c": 11.154}, "sites": [["Ag", "2a", 0, 0, 0], ["Ag", "4d", 0, 0.5, 0.25], ["Ge", "2b", 0, 0, 0.5], ["S", "8i", 0.2275, 0.2275, 0.3843]], "relaxed_in": "r²SCAN", "starting_structure": "a calculated one from the Open Quantum Materials Database"}, "values": {"unscreened_plasma_energy_of_free_electrons_eV": 2.24, "least_unscreened_plasma_energy_over_polarisations_eV": 2.12, "polarisation_of_plasmon_and_onset": "none, as they are those of the mean ε", "lowest_plasmon_eV": 1.34, "interband_onset_eV": null, "width_of_clear_window_above_plasmon_eV": 0.0, "reflectance_percent": {"450 nm": 19, "550 nm": 15, "633 nm": 11, "650 nm": 10}, "permittivity_at_633_nm": {"ε1": 3.7, "ε2": 0.7}, "dip_in_reflectance": {"wavelength_nm": 720, "reflectance_percent": 7}, "interband_ε2": {"0.5 eV": 18, "0.75 eV": 9.6, "1 eV": 6.0, "1.25 eV": 1.7, "1.5 eV": 1.4, "2 eV": 0.64, "3 eV": 2.2, "5 eV": 5.1}, "colour_CIELAB": {"L*": 46, "a*": -7, "b*": -10, "C*": 12}, "sunlight_absorbed_by_an_opaque_piece_percent": 74, "daylight_through_a_10_nm_film_percent": 87, "width_of_hyperbolic_range_eV": 0.0, "absorption_of_a_small_sphere_in_water_um2_per_um3": {"400 to 700 nm": 5.0, "700 to 1350 nm": 17}, "mean_interband_ε2_from_800_to_2500_nm": 6.2}, "ground_state": {"method": "r²SCAN", "program": "dft", "energy_above_hull_meV_per_atom": 32, "magnetic_order": "none"}, "notes_on_the_results": {"notes": ["The free electrons' plasma energy is 2.24 eV (2.3 across c and 2.1 along c). With the transitions between bands, the lowest plasmon lies at 1.34 eV, where the mean ε₁ rises through zero and ε₂, with the free electrons' part, is 1.6. By axis, the lowest plasmons are: 1.38 eV across c and 1.25 eV along c.", "Up to 8 eV, the mean ε₂ of the transitions between bands has local peaks of 2.7 at 2.7 eV, 6.1 at 4.4 eV and 7.0 at 5.3 eV. It is already over 1 at 0.3 eV, the lowest energy that is looked at, so no onset is given. But it falls under 1 higher up. Counting only energies below 5 eV, it stays there longest from 1.74 eV, and that stretch ends at 2.43 eV. It is over 1 at the plasmon, so no clear window, in which it would stay under 1, opens there.", "Between 0.5 and 5 eV, a small sphere of it in water absorbs with its most prominent peak at 1.21 eV, where its cross-section for each volume is 38 μm² per μm³ and ε is −2.8 + 2.6i for the polarisation that absorbs most. The sphere's plasmon needs ε₁ near −3.5 and a small ε₂.", "From 1.25 eV to 1.38 eV, ε₁ is negative for one polarisation and positive for another. But to count as hyperbolic it has to be larger in size than ε₂ in both, and no such range is 0.05 eV wide. Within that stretch it comes nearest at 1.32 eV, where ε is −0.92 + 1.6i across c and 1.1 + 1.8i along c."]}, "run_times": {"this_property": ["r²SCAN single point with independent-particle optics (8 atoms, 392 k-points, 196-point k-mesh for the optics, 99 bands, k·p interpolation between the k-points): 55 s on 4 vCPUs (AMD EPYC)."]}}